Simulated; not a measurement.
{"formula": "In3(PO4)2", "space_group": "I-43d", "property": "relaxed structure and formation energy", "method": {"name": "r²SCAN", "program": "dft", "known_error": "On oxides and halides in our tests, it missed measured formation enthalpies by 0.07 eV per atom and volumes by 1% on average. Its competing phases and elements may have used any of our builds. Put on one zero, their energies agreed within 0.13 meV per atom in nine of ten, but about one magnetic run in fifty ended in another state."}, "notes": ["A learned potential took the relaxation's first steps, and DFT finished it. No distortion of lower symmetry was looked for, except any that an order of spins or orbitals brings, so the crystal may be unstable against one.", "The hull is built from a list of measured and predicted phases of these elements, in the same method. Most of those were relaxed by a learned potential and then loosely by DFT, which in a few left the potential's cell as it was.", "A label such as O1 counts that element's sites, in the structure's order.", "Our list of phases has no other structure of this formula, so none was compared.", "The gap in r²SCAN is typically 20 to 30% too narrow, by our tests."], "structure": {"cell": {"a": 11.165}, "sites": [["In", "24d", 0.2558, 0, 0.25], ["P", "16c", 0.0452, 0.0452, 0.0452], ["O", "16c", 0.214, 0.214, 0.214], ["O", "48e", 0.0376, 0.3812, 0.1263]], "relaxed_in": "r²SCAN", "before_relaxation": {"source": "a measured one from the Crystallography Open Database", "space_group": "I-43d", "cell": {"a": 11.152}, "sites": [["In", "24d", 0.2571, 0, 0.25], ["P", "16c", 0.0467, 0.0467, 0.0467], ["O", "16c", 0.2152, 0.2152, 0.2152], ["O", "48e", 0.0351, 0.3829, 0.1305]]}}, "values": {"formation_energy_eV_per_atom": -2.091, "energy_above_hull_meV_per_atom": 0, "cohesive_energy_eV_per_atom": 4.91, "band_gap_eV": 3.76, "gap_is_direct": true, "least_direct_gap_eV": 3.76, "density_g_per_cm3": 5.1, "volume_Å3_per_atom": 13.38, "magnetic_order": "none", "dimensions_of_bonding": 3, "is_polar": false, "nearest_neighbours_Å": {"P–O": 1.53, "In–O": 2.1}, "neighbours": {"In": "4 O (2 at 2.10 and 2 at 2.47 Å, the nearest two 93° apart) and 1 In at 2.66 Å [InO₄, all to one side, with angles of 78, 87, 93 and 158°]", "P": "4 O (3 at 1.53 and 1 at 1.57 Å)", "O1": "1 P at 1.57 Å and 3 In at 2.47 Å", "O2": "1 P at 1.53 Å and 1 In at 2.10 Å (P–O–In 131°)"}, "lowest_mixture_of_other_formulas": [{"formula": "In2O(PO4)", "space_group": "P-1", "share_of_atoms": 0.615, "formation_energy_eV_per_atom": -2.097, "structure_is_from": "the Materials Project"}, {"formula": "InPO4", "space_group": "Cmcm", "share_of_atoms": 0.346, "formation_energy_eV_per_atom": -2.253, "structure_is_from": "the Materials Project"}, {"formula": "InP", "space_group": "F-43m", "share_of_atoms": 0.038, "formation_energy_eV_per_atom": -0.378, "structure_is_from": "the Materials Project"}], "energy_above_that_mixture_meV_per_atom": -6}, "measured": ["Measured at an unlisted temperature: a = 11.152 Å (Peltier et al., Acta Crystallographica B, 1996; COD 2101629). The relaxed volume is 0.3% larger. In the measured cell, the relaxed fractional coordinates put every atom within 0.06 Å of its measured place.", "Measured on In3P2O8 (cubic): density 5.12 g/cm³ (calculated from X-ray cell).", "Measured: volume 13.34 Å³/atom (293 K, diffraction)."], "notes_on_the_results": {"notes": ["Through its 4 O, In shares corners with 4 In (In–O–In 108°) and 4 P. Through its 4 O, P shares corners with 6 In.", "The formation energy is relative to tetragonal In, black P (measured enthalpies usually start from red P or else from white P, which lies higher) and O₂ molecules.", "The relaxed crystal is itself among the listed phases, one from the Materials Project, and the Materials Project or the COD lists a sample in its space group.", "No moments survive from a start with parallel spins.", "The band gap is direct, at Γ."]}, "run_times": {"relaxation_and_ground_state": ["The learned potential PET-MAD, first guess at the structure, which DFT may not use (52 atoms): 12 s on 4 vCPUs (AMD EPYC).", "r²SCAN single point, 2 runs (52 atoms): 18 s (3×3×3 k-mesh, spin-polarised) and 19 s (4×4×4 k-mesh) on 16 vCPUs (AMD EPYC).", "r²SCAN relaxation (52 atoms, 3×3×3 k-mesh, 4 steps): 16 s on 16 vCPUs (AMD EPYC).", "r²SCAN single point with band energies, 2 runs (52 atoms, 3×3×3 k-mesh, bands at 22 k-points): 28 to 29 s each on 16 vCPUs (AMD EPYC).", "r²SCAN single point with band energies (52 atoms, 3×3×3 k-mesh, bands at 2 k-points): 27 s on 4 vCPUs (AMD EPYC).", "Together these used 32 vCPU-minutes."]}}